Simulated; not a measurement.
{"formula": "Ba2ZnSbTe5", "space_group": "Cmc2_1", "property": "relaxed structure and formation energy", "method": {"name": "r²SCAN+rVV10", "program": "dft"}, "notes": ["The values with spin–orbit coupling rest on a further run, with no atom moved. All the others leave it out.", "The hull is built from a list of measured and predicted phases of these elements, in the same method. Most of those were relaxed by a learned potential and then loosely by DFT, which in a few left the potential's cell as it was.", "The states at the Fermi level are averaged over about 0.1 eV.", "A label such as Ba1 counts that element's sites, in the structure's order.", "The formation energy is relative to bcc Ba, hcp Zn, rhombohedral Sb and trigonal Te.", "Our list of phases has no other structure of this formula, so none was compared."], "structure": {"cell": {"a": 4.58, "b": 21.945, "c": 12.544}, "sites": [["Ba", "4a", 0, 0.1138, 0], ["Ba", "4a", 0, 0.115, 0.4181], ["Zn", "4a", 0, 0.4543, 0.1393], ["Sb", "4a", 0, 0.232, 0.7081], ["Te", "4a", 0, 0.081, 0.7194], ["Te", "4a", 0, 0.2732, 0.0448], ["Te", "4a", 0, 0.2738, 0.3706], ["Te", "4a", 0, 0.3637, 0.7087], ["Te", "4a", 0, 0.4998, 0.9529]], "relaxed_in": "r²SCAN+rVV10", "before_relaxation": {"source": "a calculated one from the Alexandria database", "space_group": "Cmc2_1", "cell": {"a": 4.612, "b": 22.513, "c": 12.673}, "sites": [["Ba", "4a", 0, 0.1132, 0], ["Ba", "4a", 0, 0.1156, 0.4173], ["Zn", "4a", 0, 0.4505, 0.1397], ["Sb", "4a", 0, 0.2343, 0.7072], ["Te", "4a", 0, 0.0869, 0.7191], ["Te", "4a", 0, 0.271, 0.0434], ["Te", "4a", 0, 0.2722, 0.3703], ["Te", "4a", 0, 0.3642, 0.7081], ["Te", "4a", 0, 0.4987, 0.9552]]}}, "values": {"formation_energy_eV_per_atom": -1.043, "energy_above_hull_meV_per_atom": 66, "cohesive_energy_eV_per_atom": 3.43, "band_gap_eV": 0.0, "states_at_fermi_level_per_eV_per_atom": 0.22, "unenhanced_sommerfeld_coefficient_mJ_per_K2_per_mol_of_atoms": 0.52, "density_g_per_cm3": 5.79, "volume_Å3_per_atom": 35.02, "magnetic_order": "none", "formation_energy_with_spin_orbit_eV_per_atom": -1.037, "band_gap_with_spin_orbit_eV": 0.0, "states_at_fermi_level_with_spin_orbit_per_eV_per_atom": 0.22, "dimensions_of_bonding": 3, "is_polar": true, "nearest_neighbours_Å": {"Zn–Te": 2.54, "Sb–Te": 2.89, "Ba–Te": 3.43}, "neighbours": {"Ba1 and Ba2": "8 Te at 3.43 to 3.85 Å", "Zn": "3 Te (1 at 2.54 and 2 at 2.62 Å) [ZnTe₃ trigonal plane]", "Sb": "6 Te (1 at 2.89, 4 at 3.07 and 1 at 3.32 Å) [SbTe₆ octahedron, uneven bonds, angles 83 to 97°]", "Te1": "2 Zn at 2.62 Å (122° apart), 1 Sb at 3.32 Å and 2 Ba at 3.59 and 3.85 Å", "Te2 and Te3": "2 Sb at 3.07 Å, 2 Te at 3.33 Å and 3 Ba at 3.54 to 3.74 Å", "Te4": "1 Sb at 2.89 Å and 4 Ba (2 at 3.51 and 2 at 3.52 Å)", "Te5": "1 Zn at 2.54 Å and 4 Ba (2 at 3.43 and 2 at 3.44 Å)"}, "shortest_distances_of_other_pairs_Å": {"Ba–Zn": 3.91}, "lowest_mixture_of_other_formulas": [{"formula": "BaSbTe3", "space_group": "P2_12_12_1", "share_of_atoms": 0.556, "formation_energy_eV_per_atom": -0.937, "structure_is_from": "the Materials Project"}, {"formula": "BaTe", "space_group": "Fm-3m", "share_of_atoms": 0.222, "formation_energy_eV_per_atom": -2.114, "structure_is_from": "the Materials Project"}, {"formula": "ZnTe", "space_group": "F-43m", "share_of_atoms": 0.222, "formation_energy_eV_per_atom": -0.534, "structure_is_from": "the Materials Project"}], "energy_above_that_mixture_meV_per_atom": 66}, "notes_on_the_results": {"notes": ["DFT reaches this structure both by itself and after a learned potential has taken the relaxation's first steps. No distortion of lower symmetry was looked for, except any that an order of spins or orbitals brings, so the crystal may be unstable against one.", "Through its 8 Te, Ba1 shares faces with 2 Ba and 1 Sb, edges with 4 Ba and 2 Sb, and corners with 5 Ba, 4 Zn and 2 Sb. Through its 8 Te, Ba2 shares faces with 2 Ba and 1 Sb, edges with 4 Ba, 2 Zn and 2 Sb, and corners with 5 Ba and 2 Sb. Through its 3 Te, Zn shares edges with 2 Ba, and corners with 4 Ba, 2 Zn (Zn–Te–Zn 122°) and 2 Sb. Through its 6 Te, Sb shares faces with 2 Ba, edges with 4 Ba and 2 Sb, and corners with 4 Ba and 2 Zn.", "No lower state came from starting with parallel spins.", "Its electrons could fill whole bands, but these overlap the next by at least 1.38 eV."], "on_the_method": {"known_error": "On compounds with a large volume per atom in our tests, it missed measured formation enthalpies by 0.06 eV per atom and volumes by 1.7% on average. Its competing phases and elements may have used any of our builds. Put on one zero, their energies agreed within 0.13 meV per atom in nine of ten, but about one magnetic run in fifty ended in another state."}}, "run_times": {"relaxation_and_ground_state": ["The learned potential PET-MAD, first guess at the structure, which DFT may not use (18 atoms): 13 s on 4 vCPUs (AMD EPYC).", "r²SCAN+rVV10 single point, 2 runs (18 atoms, 20 k-points, spin-polarised): 65 to 68 s each on 4 vCPUs (AMD EPYC).", "r²SCAN+rVV10 single point, 3 runs (18 atoms, 81 k-points, light settings): from 17 s to 27 s (spin-polarised) on 16 vCPUs (AMD EPYC), summing to 67 s.", "r²SCAN+rVV10 relaxation, 3 runs (18 atoms): from 25 s (24 k-points, 8 steps) to 74 s (192 k-points, 6 steps) on 16 vCPUs (AMD EPYC), summing to 2.5 min.", "r²SCAN+rVV10 single point with band energies (18 atoms, 80 k-points, bands at 100 k-points): 48 s on 16 vCPUs (AMD EPYC).", "r²SCAN+rVV10 single point with density of states (18 atoms, 60 k-points, 480-point k-mesh for the density of states): 45 s on 16 vCPUs (AMD EPYC).", "r²SCAN+rVV10+SOC single point with density of states (18 atoms, 60 k-points, 480-point k-mesh for the density of states): 2.6 min on 16 vCPUs (AMD EPYC).", "Together these used 2.2 vCPU-hours."]}}